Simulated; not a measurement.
{"fragment": "CH3CH(CH3)NC(CH3)NC(CH3)CH3", "formula": "C8H16N2", "face": "NiAl(110)", "about": "Part of a network of reactions for the thermal atomic layer deposition of NiAl on itself. The slab was cut from the crystal at rev-vdW-DF2's lattice (a = 2.881 Å), and is 6.2 Å thick, with its lowest 50% of atoms held and Al and Ni outermost. In rev-vdW-DF2 it had the lowest surface energy of 8 endings of 5 low-index faces that aren't polar, each in its smallest cell, at chemical potentials midway between those of the film's equilibria with its two neighbouring solids. In rev-vdW-DF2's tests of this slab with Cl, CO and an adatom, a finer k-mesh than the energies' moved an energy of adsorption by up to 0.02 eV (1.2%), a wider cell (where the site was the same) by 0.01 eV (1.1%), and more held layers by 0.04 eV (2.9%), where the percentages are of those energies' mean size.", "method": "Plane-wave PAW DFT. rev-vdW-DF2 made the structures and vibrations, from starts that learned potentials proposed, and r²SCAN+rVV10, optB88-vdW and RPBE are single points on those structures. optB88-vdW is close kin to rev-vdW-DF2, so their agreement shows little, and RPBE has no dispersion, so it binds large fragments too weakly. A star marks what is adsorbed. Each fragment is alone in its cell on a clean face, where a film that grows is crowded and rough. Energies are electronic, with no zero-point energy unless they say so. The slab is Al56Ni56, with its lowest 56 atoms held, in a cell of 1.64 nm² by 25 Å, with a dipole correction. Its k-mesh is 2×2 shifted for structures and 3×3 for energies, which are extrapolated from a Gaussian smearing of 0.2 eV. Each energy had a search for lower electronic states. rev-vdW-DF2's also tested for a magnet, and the other methods have spin only where it found one. Free molecules and solids were relaxed in rev-vdW-DF2 too, in cells and meshes of their own, and each method has one cutoff for them and the slab. Atoms count as bonded within 1.22 times the sum of their covalent radii plus 0.1 Å, and hollows of different stacking aren't told apart. Wavenumbers are with the slab held still, so by the reduced mass the stretch of a bond to one of its atoms is too low, by up to about half where that atom is much the lighter.", "search": "The learned potential PET-MAD relaxed 112 starts, which were made by docking it at random sites. It then tried 96 changes to the lowest. Another learned potential relaxed 144 more starts. DFT relaxed 4 of the proposed structures.", "known_errors": ["Against 9 binding energies of H, O and small molecules on Ru, Rh and Ir, derived from measurements, the mean absolute error was 0.33 eV (29% of the mean size) in rev-vdW-DF2, 0.49 (43%) in r²SCAN+rVV10, 0.33 (29%) in optB88-vdW and 0.29 (25%) in RPBE. In rev-vdW-DF2, all of them were too strong. RPBE's error is mostly that of NH₃ and two alkanes, which it binds too weakly or not at all. In rev-vdW-DF2, 7 differences between them of over 0.2 eV (0.61 on average) were 25% off, and 100% had the right sign. So rev-vdW-DF2 missed our pass mark (0.2 eV and 25%, with differences under 50% off and 85% right in sign). Trends between faces are barely tested. No measured case had a halogen, a precursor or a large ligand, or was on Mo or a compound.", "A random 75 early fragments were searched again, about three times as hard and from another seed. In rev-vdW-DF2 that found a state over 0.1 eV lower (3% of a mean formation energy) in 6 of them, by at most 0.8 eV. The larger ones among them had had about 50 to 65 starts on PET-MAD, where later ones have 112."], "adsorption_energy_eV": {"reaction": "CH3CH(CH3)NC(CH3)NC(CH3)CH3(g) → CH3CH(CH3)NC(CH3)NC(CH3)CH3*", "rev-vdW-DF2": -1.68, "r²SCAN+rVV10": -1.94, "optB88-vdW": -1.74, "RPBE": 0.37, "range": "2.31 eV, 161% of their mean size (0.26 eV without RPBE)", "signs": "differ, but only by RPBE's"}, "formation_energy_eV": {"reaction": "8 CH4(g) + 2 NH3(g) → CH3CH(CH3)NC(CH3)NC(CH3)CH3* + 11 H2(g)", "rev-vdW-DF2": 6.21, "r²SCAN+rVV10": 7.01, "optB88-vdW": 6.04, "RPBE": 9.69, "range": "3.65 eV, 50% of their mean size (0.97 eV without RPBE)", "signs": "agree"}, "desorption": {"about": "Whole, by detailed balance with an ideal gas, assuming that every collision sticks with no barrier, on 15 sites a nm². It may react sooner. The adsorbate's atoms vibrate harmonically on a rigid slab, with imaginary modes and those under 50 cm⁻¹ raised to that, which understates the entropy of what is loosely bound.", "°C": [200, 300, 400], "rev-vdW-DF2_zero_point_change_on_adsorbing_eV": 0.04, "free_energy_of_adsorption_at_10_Pa_eV": {"rev-vdW-DF2": [-0.04, 0.3, 0.63], "r²SCAN+rVV10": [-0.3, 0.04, 0.38], "optB88-vdW": [-0.1, 0.24, 0.58]}, "log10_rate_constant_per_s": {"rev-vdW-DF2": [3.4, 6.4, 8.5], "r²SCAN+rVV10": [0.7, 4.2, 6.6], "optB88-vdW": [2.8, 5.9, 8.1], "range": [2.7, 2.2, 1.9]}, "unbound_at_this_structure_or_too_weakly_bound_for_a_rate_in": ["RPBE"]}, "in_rev-vdW-DF2": {"bonded": "C to 1 Ni; N to 1 Al and 1 Ni; N to 1 Al", "bonds_to_the_slab_Å": {"C5–Ni(s)": [2.08], "N10–Al(s)": [2.01], "N10–Ni(s)": [2.14], "N16–Al(s)": [1.97]}, "own_bonds_Å": {"C1–C5": 1.54, "C5–C6": 1.53, "C5–N10": 1.51, "N10–C11": 1.39, "C11–C12": 1.5, "C11–N16": 1.32, "N16–C17": 1.49, "C17–C19": 1.53, "C17–C23": 1.53}, "bader_charge_e": -1.17, "bader_charges_e": {"C1": -0.0, "C5": 0.11, "C6": 0.0, "N10": -1.28, "C11": 0.97, "C12": 0.02, "N16": -1.36, "C17": 0.31, "C19": 0.02, "C23": 0.02}, "work_function_eV": {"clean": 4.87, "with_it": 3.96}, "d_band_centre_of_the_bonded_atoms_when_clean_eV": -1.54, "largest_move_of_a_slab_atom_Å": 0.18, "wavenumbers_cm-1": "44 79 85 97 111 149 155 184 190 219 224 230 241 261 286 311 327 342 384 414 429 455 478 559 576 692 737 800 863 893 902 905 933 970 979 1006 1022 1052 1096 1110 1121 1128 1163 1270 1301 1334 1345 1350 1353 1357 1370 1409 1409 1422 1431 1434 1439 1444 1448 1453 1462 1520 2755 2876 2889 2917 2935 2943 2943 2968 2990 2992 3002 3002 3009 3025 3068 3108", "poses_and_their_eV_above_it_on_the_structures_mesh": [["C to 1 Ni; N to 1 Al and 1 Ni; N to 1 Al", 0.0], ["C to 1 Ni; N to 1 Al and 1 Ni; N to 1 Al", 0.02], ["C to 1 Al; N to 1 Al and 1 Ni; N to 1 Al", 0.11], ["C to 1 Ni; N to 1 Al and 1 Ni; N to 1 Al", 0.21]], "structure_Å": "C1 0.00 0.00 2.71; H2 0.56 0.94 2.60; H3 0.65 -0.82 2.37; H4 -0.19 -0.14 3.79; C5 -1.30 0.09 1.89; C6 -2.26 1.02 2.65; H7 -2.34 0.77 3.72; H8 -3.29 0.98 2.25; H9 -1.91 2.06 2.60; N10 -1.91 -1.25 1.55; C11 -2.30 -2.21 2.48; C12 -2.01 -2.03 3.94; H13 -2.15 -0.99 4.24; H14 -2.65 -2.66 4.55; H15 -0.96 -2.29 4.14; N16 -2.86 -3.30 2.00; C17 -3.19 -4.50 2.81; H18 -3.43 -5.26 2.03; C19 -2.02 -5.11 3.59; H20 -1.12 -5.12 2.96; H21 -1.79 -4.60 4.53; H22 -2.27 -6.15 3.83; C23 -4.48 -4.33 3.62; H24 -4.80 -5.31 4.01; H25 -5.28 -3.94 2.98; H26 -4.37 -3.65 4.47; Ni(s) -0.90 0.76 -0.04; Al(s) -0.79 -1.86 -0.01; Ni(s) -3.18 -0.93 -0.14; Al(s) -3.21 -3.51 0.08"}, "run_times": ["a search for a fragment's poses with the learned potential PET-MAD (138 atoms): 1,034 s on 16 vCPUs (AMD EPYC).", "relaxations with a learned potential, and not DFT (138 atoms): 40 s on one shared H100.", "rev-vdW-DF2 relaxation of a slab, 5 runs (112 to 138 atoms): 39 to 491 s each on 16 vCPUs (AMD EPYC).", "rev-vdW-DF2 single point on a slab, with a search for lower electronic states, 3 runs (112 to 138 atoms): 30 to 448 s each on 16 vCPUs (AMD EPYC).", "r²SCAN+rVV10 single point on a slab, with a search for lower electronic states, 2 runs (112 to 138 atoms): 181 to 308 s each on 16 vCPUs (AMD EPYC).", "optB88-vdW single point on a slab, with a search for lower electronic states, 2 runs (112 to 138 atoms): 49 to 103 s each on 16 vCPUs (AMD EPYC).", "RPBE single point on a slab, with a search for lower electronic states, 2 runs (112 to 138 atoms): 39 to 100 s each on 16 vCPUs (AMD EPYC).", "rev-vdW-DF2 force constants of an adsorbate by finite differences in the DFT code, 5 runs (138 atoms): 906 to 1,337 s each on 16 vCPUs (AMD EPYC)."]}